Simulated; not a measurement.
{"formula": "SrPu4O12", "space_group": "C2/m", "property": "refractive index and optical absorption", "method": {"name": "r²SCAN by independent particles, moved to HSE06's gap, without excitons, local fields, phonons or spin–orbit coupling", "program": "dft", "known_error": "We have no test on magnets, and in our tests on 54 other crystals with direct gaps over 1.2 eV, it missed the refractive index measured below the gap by 3% on average."}, "notes": ["Spin–orbit coupling, which is left out, splits a partly filled f shell, and may change the gap and this spectrum markedly.", "The onsets share the error of HSE06's gap. We have no test on such magnets, and in our tests on four magnetic dioxides of actinides HSE06 missed the measured gap by 0.3 eV on average.", "The remaining notes are on the crystal's structure and ground state.", "A partly filled 5f shell has several states in r²SCAN, and a calculation can end in one that is up to 0.1 eV per atom above the lowest, with another gap and another ranking of the magnetic orders. An order of the 5f electrons can distort a crystal far more here than it really does: in our tests it strained a cubic one by 3.5%.", "r²SCAN puts the filled 5f levels of plutonium too high and the empty ones too low, so the real gap may be much wider than r²SCAN's, as it was by 1.5 to 2 eV in our tests of three dioxides.", "r²SCAN can choose the wrong magnetic order, or give one to a crystal that really has none."], "caution": "Some of these results are doubtful; see the notes after them.", "values": {"refractive_index_at_long_wavelengths": 2.26, "electronic_permittivity": 5.11, "refractive_index_at_589_nm": 2.81, "refractive_index_at_589_nm_by_polarisation": {"along c": 2.33, "along b": 2.83, "perpendicular to the bc plane": 3.22}, "birefringence_at_long_wavelengths": 0.295, "birefringence_at_589_nm": 0.892, "abbe_number": null, "onset_of_direct_absorption_at_1_per_μm_eV": 2.05, "onset_above_band_gap_eV": 0.03, "onset_of_direct_absorption_at_10_per_μm_eV": 2.18, "efficiency_of_an_ideal_solar_cell_0.5_μm_thick_by_direct_absorption_percent": 21.7}, "structure": {"cell": {"a": 11.615, "b": 8.303, "c": 8.3, "beta": 134.15}, "sites": [["Sr", "2a", 0, 0, 0], ["Pu", "4e", 0.25, 0.25, 0], ["Pu", "4f", 0.25, 0.25, 0.5], ["O", "4i", 0.2326, 0, 0.4333], ["O", "4i", 0.2442, 0, 0.0496], ["O", "8j", 0.0196, 0.2459, 0.8189], ["O", "8j", 0.2178, 0.2121, 0.6847]], "relaxed_in": "r²SCAN", "starting_structure": "a calculated one from the Alexandria database"}, "ground_state": {"method": "r²SCAN", "program": "dft", "energy_above_hull_meV_per_atom": 121, "magnetic_order": "antiferromagnetic", "kind_of_order_is_decided_in_this_method": false}, "notes_on_the_results": {"notes": ["Every transition is moved up by 1.59 eV, which makes the least direct gap 2.01 eV, as in HSE06. That is also its band gap.", "The transition across r²SCAN's least direct gap is forbidden or nearly so: its Kane energy 2|p|²/m is under 0.01 eV. No transition at that point up to 3.0 eV higher has a mean Kane energy of 1 eV.", "Some polarisation reaches 1 per μm at 2.01 eV, and at 2.17 eV all of them do, a spread of 0.15 eV. The first polarisation lies along b and the last at 4° from c, 90° apart.", "Up to 9 eV, the mean ε₂, smoothed by 0.1 eV, has 6 peaks, of which the lowest in energy and the most prominent are 1.7 at 2.2 eV, 3.7 at 3.0 eV, 2.7 at 3.7 eV and 4.3 at 7.2 eV.", "Light of 589 nm lies above the direct gap, so the index there is the real part of a complex one, which we haven't tested and which can change fast with the wavelength. The mean index doesn't rise from 656 nm to 486, where it is 2.51 and 2.46, so it has no Abbe number.", "Sunlight (AM1.5G) offers 14.3 mA/cm² above the band gap of 2.01 eV, of which a film 500 nm thick on a mirror, with no reflection at its front, absorbs 13.8. With only the radiative loss of a perfect absorber with that gap, a film's efficiency would be 21.7%. That is as uncertain as the absorption near the edge.", "The shift exceeds the gap that it corrects, so the strength of the absorption near the edge is uncertain. Where that absorption is strong, the index is uncertain too, even at long wavelengths. In a magnet one shift for all transitions is crude, and those within an ion's own shell, which colour many such crystals, are missing. With Pu, spin–orbit coupling could lower the edge by anything from almost nothing to about 1.2 eV, and no value from this spectrum is corrected for that. If p, d or f levels of Pu form a band edge, spin–orbit coupling mixes them, which can brighten a weak or forbidden transition, though not one that parity forbids, and can shrink the spread between polarisations. r²SCAN misplaces the f levels of Pu, so the transitions from or to them are unreliable.", "The remaining notes are on the crystal's structure and ground state.", "The crystal's relaxation began in space group I4/mmm with 17 atoms in the primitive cell, and didn't keep that symmetry.", "The ground state's moments on plutonium are the spins alone, without the orbital moments that spin–orbit coupling brings. The real moments on plutonium, and their order, may be quite different, or they may vanish.", "Against the structure on which the magnetic orders were first compared, the lowest one's relaxation strains the crystal by up to 1.4% and shifts atoms by up to 0.28 Å.", "The ground state's band edges weren't searched for again with spin–orbit coupling, so its gap with that may be too wide.", "Its orders lie further apart than couplings of spins could put them, mostly by their fillings of the 5f orbitals, so the order is in doubt."]}, "run_times": {"this_property": ["HSE06 single point with band energies, 2 runs (34 atoms, 16 k-points, bands at 3 k-points, spin-polarised): 20 to 25 min each on 32 vCPUs (Intel Xeon).", "PBEsol+U single point, 2 runs (34 atoms, 4 k-points, spin-polarised): 46 s to 1.8 min each on 4 vCPUs (Intel Xeon).", "PBEsol+U search for the lowest filling of the orbitals (34 atoms, 4 k-points, spin-polarised, light settings): 4.2 min on 4 vCPUs (Intel Xeon).", "r²SCAN single point with independent-particle optics, 2 runs (34 atoms, 75 k-points, spin-polarised): 21 min (1 k-point for the optics, 146 empty bands) and 2.2 h (222 empty bands, k·p interpolation between the k-points) on 16 vCPUs (Intel Xeon).", "Together these used 65 vCPU-hours."]}}